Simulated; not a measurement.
{"series": "Atoms on a site of Te, in monolayer WTe₂", "what_changes": "what is put in", "about": "These values are gathered from the members' own records, and the series may have further members that aren't given here. A pair of members is compared in the methods that have both. The methods disagree on it if two put it in opposite orders, each by more than any stated margin, and it's otherwise too close to tell if one is within that margin. Signs are counted likewise. A percentage is null where the mean size is within the margin. Agreement between methods doesn't show that they're right.", "quantities": [{"quantity": "the neutral defect's formation energy, with every element from its own phase, in eV", "methods_and_checks": ["Plane-wave DFT, of single defects or pairs in free-standing monolayers, in cells of 72 to 252 sites at Γ, with no spin–orbit coupling. Each charge's lowest shape and spin was searched for, and charged cells are corrected to a lone defect. HSE06, r²SCAN+rVV10 and rev-vdW-DF2 are relaxed on their own lattices. The screened hybrid, whose exact exchange follows the sheet's screening, is a single point on HSE06's structure. X_Y is X on a site of Y, v a vacancy, ad an adatom and i an interstitial. The levels missed their lab check, by about 15% of the gap against 12 that were measured on substrates, and ordered those no better than chance. HSE06's type of doping was right in 24 of 26 cases. No formation energy was checked against a measurement."], "members": [{"member": "v_Te", "HSE06": 2.57, "r²SCAN+rVV10": 2.5, "rev-vdW-DF2": 2.31}, {"member": "H_Te", "HSE06": 2.16, "r²SCAN+rVV10": 2.11, "rev-vdW-DF2": 2.05}, {"member": "B_Te", "HSE06": 2.45, "r²SCAN+rVV10": 2.3, "rev-vdW-DF2": 2.22}, {"member": "C_Te", "HSE06": 2.4, "r²SCAN+rVV10": 2.16, "rev-vdW-DF2": 2.0}, {"member": "N_Te", "HSE06": 0.89, "r²SCAN+rVV10": 0.41, "rev-vdW-DF2": 0.3}, {"member": "O_Te", "HSE06": -1.67, "r²SCAN+rVV10": -2.11, "rev-vdW-DF2": -2.19}, {"member": "F_Te", "HSE06": -0.62, "r²SCAN+rVV10": -1.04, "rev-vdW-DF2": -0.88}, {"member": "Si_Te", "HSE06": 1.46, "r²SCAN+rVV10": 1.46, "rev-vdW-DF2": 1.32}, {"member": "P_Te", "HSE06": 0.56, "r²SCAN+rVV10": 0.46, "rev-vdW-DF2": 0.41}, {"member": "S_Te", "HSE06": -1.03, "r²SCAN+rVV10": -1.14, "rev-vdW-DF2": -1.15}, {"member": "Cl_Te", "note": "The defect overlaps its images, so this value depends on the cell's size. In r²SCAN+rVV10 it moves by +0.20 eV from Γ to the zone's boundary. In r²SCAN+rVV10 and rev-vdW-DF2 a carrier spreads over the cell, unlike in HSE06.", "HSE06": 0.7, "r²SCAN+rVV10": 0.26, "rev-vdW-DF2": 0.26}, {"member": "Ge_Te", "HSE06": 1.6, "r²SCAN+rVV10": 1.58, "rev-vdW-DF2": 1.41}, {"member": "As_Te", "note": "In r²SCAN+rVV10 and rev-vdW-DF2 a carrier spreads over the cell, unlike in HSE06.", "HSE06": 0.87, "r²SCAN+rVV10": 0.75, "rev-vdW-DF2": 0.71}, {"member": "Se_Te", "HSE06": -0.7, "r²SCAN+rVV10": -0.74, "rev-vdW-DF2": -0.7}, {"member": "Br_Te", "note": "The defect overlaps its images, so this value depends on the cell's size. In r²SCAN+rVV10 it moves by +0.17 eV from Γ to the zone's boundary. In r²SCAN+rVV10 and rev-vdW-DF2 a carrier spreads over the cell, unlike in HSE06.", "HSE06": 1.09, "r²SCAN+rVV10": 0.95, "rev-vdW-DF2": 0.93}, {"member": "Sb_Te", "HSE06": 1.43, "r²SCAN+rVV10": 1.34, "rev-vdW-DF2": 1.25}, {"member": "I_Te", "note": "In rev-vdW-DF2 a carrier spreads over the cell, unlike in HSE06.", "HSE06": 1.55, "r²SCAN+rVV10": 1.49, "rev-vdW-DF2": 1.42}, {"member": "W_Te", "HSE06": 4.88, "r²SCAN+rVV10": 4.81, "rev-vdW-DF2": 4.53}, {"member": "Au_Te", "HSE06": 2.63, "r²SCAN+rVV10": 2.64, "rev-vdW-DF2": 2.35}, {"member": "Bi_Te", "HSE06": 1.76, "r²SCAN+rVV10": 1.66, "rev-vdW-DF2": 1.56}], "agreement": {"margin": 0.1, "all methods": {"on_each_member's_sign": {"agree": 20, "disagree": 0}, "on_each_pair's_order": {"agree": 175, "disagree": 2, "too_close_to_tell": 13}}, "r²SCAN+rVV10 against HSE06": {"on_each_member's_sign": {"agree": 20, "disagree": 0}, "on_each_pair's_order": {"agree": 178, "disagree": 1, "too_close_to_tell": 11}, "mean_difference": -0.157, "mean_absolute_difference_as_percent_of_the_mean_size": 9.5, "mean_absolute_difference_in_changes_between_members_as_percent_of_their_mean_size": 9.9}, "rev-vdW-DF2 against HSE06": {"on_each_member's_sign": {"agree": 20, "disagree": 0}, "on_each_pair's_order": {"agree": 177, "disagree": 2, "too_close_to_tell": 11}, "mean_difference": -0.243, "mean_absolute_difference_as_percent_of_the_mean_size": 14.7, "mean_absolute_difference_in_changes_between_members_as_percent_of_their_mean_size": 9.8}}}, {"quantity": "the (+1/0) level, in eV above the middle of each method's own gap", "methods_and_checks": ["Plane-wave DFT, of single defects or pairs in free-standing monolayers, in cells of 72 to 252 sites at Γ, with no spin–orbit coupling. Each charge's lowest shape and spin was searched for, and charged cells are corrected to a lone defect. HSE06, r²SCAN+rVV10 and rev-vdW-DF2 are relaxed on their own lattices. The screened hybrid, whose exact exchange follows the sheet's screening, is a single point on HSE06's structure. X_Y is X on a site of Y, v a vacancy, ad an adatom and i an interstitial. The levels missed their lab check, by about 15% of the gap against 12 that were measured on substrates, and ordered those no better than chance. HSE06's type of doping was right in 24 of 26 cases. No formation energy was checked against a measurement."], "members": [{"member": "v_Te", "note": "No such level was found in or near the gap."}, {"member": "H_Te", "note": "HSE06's gap is 1.53 eV.", "HSE06": -0.41, "screened hybrid": -0.36, "r²SCAN+rVV10": -0.36, "rev-vdW-DF2": -0.29}, {"member": "B_Te", "note": "HSE06's gap is 1.53 eV.", "HSE06": -0.78, "screened hybrid": -0.74, "r²SCAN+rVV10": -0.71, "rev-vdW-DF2": -0.66}, {"member": "C_Te", "note": "No such level was found in or near the gap."}, {"member": "N_Te", "note": "HSE06's gap is 1.53 eV.", "HSE06": -0.91, "screened hybrid": -0.87, "r²SCAN+rVV10": -0.81, "rev-vdW-DF2": -0.75}, {"member": "O_Te", "note": "No such level was found in or near the gap."}, {"member": "F_Te", "note": "HSE06's gap is 1.53 eV.", "HSE06": -0.17, "screened hybrid": -0.09, "r²SCAN+rVV10": -0.09, "rev-vdW-DF2": -0.02}, {"member": "Si_Te", "note": "No such level was found in or near the gap."}, {"member": "P_Te", "note": "HSE06's gap is 1.53 eV.", "HSE06": -0.8, "screened hybrid": -0.84, "r²SCAN+rVV10": -0.81, "rev-vdW-DF2": -0.76}, {"member": "S_Te", "note": "No such level was found in or near the gap."}, {"member": "Cl_Te", "note": "HSE06's gap is 1.53 eV. The defect overlaps its images, so this value depends on the cell's size. In r²SCAN+rVV10 it moves by +0.20 eV from Γ to the zone's boundary. In r²SCAN+rVV10, rev-vdW-DF2 and r²SCAN+rVV10 with spin–orbit coupling a carrier spreads over the cell, unlike in HSE06.", "HSE06": 0.24, "screened hybrid": 0.27, "r²SCAN+rVV10": 0.24, "rev-vdW-DF2": 0.22}, {"member": "Ge_Te", "note": "No such level was found in or near the gap."}, {"member": "As_Te", "note": "HSE06's gap is 1.53 eV. In r²SCAN+rVV10, rev-vdW-DF2 and r²SCAN+rVV10 with spin–orbit coupling a carrier spreads over the cell, unlike in HSE06. At the charge +1, r²SCAN+rVV10 has another shape or spin than HSE06, and rev-vdW-DF2 starts from that. At the charge +1 the carrier is lower when spread over the cell in r²SCAN+rVV10, where a higher state that holds it is counted.", "HSE06": -0.92, "screened hybrid": -0.88, "r²SCAN+rVV10": -1.03, "rev-vdW-DF2": -1.0}, {"member": "Se_Te", "note": "No such level was found in or near the gap."}, {"member": "Br_Te", "note": "HSE06's gap is 1.53 eV. The defect overlaps its images, so this value depends on the cell's size. In r²SCAN+rVV10 it moves by +0.17 eV from Γ to the zone's boundary. In r²SCAN+rVV10, rev-vdW-DF2 and r²SCAN+rVV10 with spin–orbit coupling a carrier spreads over the cell, unlike in HSE06.", "HSE06": 0.24, "screened hybrid": 0.26, "r²SCAN+rVV10": 0.24, "rev-vdW-DF2": 0.23}, {"member": "Sb_Te", "note": "HSE06's gap is 1.53 eV.", "HSE06": -0.88, "screened hybrid": -0.85, "r²SCAN+rVV10": -0.79, "rev-vdW-DF2": -0.75}, {"member": "I_Te", "note": "HSE06's gap is 1.53 eV. In rev-vdW-DF2 a carrier spreads over the cell, unlike in HSE06.", "HSE06": 0.21, "screened hybrid": 0.24, "r²SCAN+rVV10": 0.22, "rev-vdW-DF2": 0.23}, {"member": "W_Te", "note": "HSE06's gap is 1.53 eV.", "HSE06": -0.3, "screened hybrid": -0.24, "r²SCAN+rVV10": -0.25, "rev-vdW-DF2": -0.29}, {"member": "Au_Te", "note": "HSE06's gap is 1.53 eV.", "HSE06": -0.28, "screened hybrid": -0.26, "r²SCAN+rVV10": -0.26, "rev-vdW-DF2": -0.23}, {"member": "Bi_Te", "note": "HSE06's gap is 1.53 eV.", "HSE06": -0.85, "screened hybrid": -0.81, "r²SCAN+rVV10": -0.77, "rev-vdW-DF2": -0.72}], "agreement": {"margin": 0.1, "all methods": {"on_each_member's_sign": {"agree": 12, "disagree": 0, "too_close_to_tell": 1}, "on_each_pair's_order": {"agree": 58, "disagree": 0, "too_close_to_tell": 20}}, "screened hybrid against HSE06": {"on_each_member's_sign": {"agree": 12, "disagree": 0, "too_close_to_tell": 1}, "on_each_pair's_order": {"agree": 60, "disagree": 0, "too_close_to_tell": 18}, "mean_difference": 0.0338, "mean_absolute_difference_as_percent_of_the_mean_size": 7.4, "mean_absolute_difference_in_changes_between_members_as_percent_of_their_mean_size": 5.3}, "r²SCAN+rVV10 against HSE06": {"on_each_member's_sign": {"agree": 12, "disagree": 0, "too_close_to_tell": 1}, "on_each_pair's_order": {"agree": 60, "disagree": 0, "too_close_to_tell": 18}, "mean_difference": 0.0331, "mean_absolute_difference_as_percent_of_the_mean_size": 9.6, "mean_absolute_difference_in_changes_between_members_as_percent_of_their_mean_size": 12.0}, "rev-vdW-DF2 against HSE06": {"on_each_member's_sign": {"agree": 12, "disagree": 0, "too_close_to_tell": 1}, "on_each_pair's_order": {"agree": 59, "disagree": 0, "too_close_to_tell": 19}, "mean_difference": 0.0631, "mean_absolute_difference_as_percent_of_the_mean_size": 14.9, "mean_absolute_difference_in_changes_between_members_as_percent_of_their_mean_size": 16.9}}}, {"quantity": "the (0/-1) level, in eV above the middle of each method's own gap", "methods_and_checks": ["Plane-wave DFT, of single defects or pairs in free-standing monolayers, in cells of 72 to 252 sites at Γ, with no spin–orbit coupling. Each charge's lowest shape and spin was searched for, and charged cells are corrected to a lone defect. HSE06, r²SCAN+rVV10 and rev-vdW-DF2 are relaxed on their own lattices. The screened hybrid, whose exact exchange follows the sheet's screening, is a single point on HSE06's structure. X_Y is X on a site of Y, v a vacancy, ad an adatom and i an interstitial. The levels missed their lab check, by about 15% of the gap against 12 that were measured on substrates, and ordered those no better than chance. HSE06's type of doping was right in 24 of 26 cases. No formation energy was checked against a measurement."], "members": [{"member": "v_Te", "note": "HSE06's gap is 1.53 eV.", "HSE06": 0.56, "screened hybrid": 0.57, "r²SCAN+rVV10": 0.57, "rev-vdW-DF2": 0.61}, {"member": "H_Te", "note": "HSE06's gap is 1.53 eV.", "HSE06": 0.44, "screened hybrid": 0.41, "r²SCAN+rVV10": 0.38, "rev-vdW-DF2": 0.29}, {"member": "B_Te", "note": "HSE06's gap is 1.53 eV.", "HSE06": -0.18, "screened hybrid": -0.13, "r²SCAN+rVV10": -0.11, "rev-vdW-DF2": -0.1}, {"member": "C_Te", "note": "HSE06's gap is 1.53 eV.", "HSE06": 0.28, "screened hybrid": 0.28, "r²SCAN+rVV10": 0.29, "rev-vdW-DF2": 0.32}, {"member": "N_Te", "note": "HSE06's gap is 1.53 eV.", "HSE06": -0.13, "screened hybrid": -0.1, "r²SCAN+rVV10": -0.06, "rev-vdW-DF2": -0.05}, {"member": "O_Te", "note": "HSE06's gap is 1.53 eV. In HSE06 and the screened hybrid the perfect sheet's own level for trapped electrons is deeper than this one or within 0.2 eV of it, so in this step the defect holds them little better, if at all.", "HSE06": 0.89, "screened hybrid": 0.91}, {"member": "F_Te", "note": "HSE06's gap is 1.53 eV. At the charge -1, r²SCAN+rVV10 has another shape or spin than HSE06, and rev-vdW-DF2 starts from that.", "HSE06": 0.62, "screened hybrid": 0.56, "r²SCAN+rVV10": 0.5, "rev-vdW-DF2": 0.32}, {"member": "Si_Te", "note": "HSE06's gap is 1.53 eV.", "HSE06": 0.67, "screened hybrid": 0.59, "r²SCAN+rVV10": 0.61, "rev-vdW-DF2": 0.66}, {"member": "P_Te", "note": "HSE06's gap is 1.53 eV.", "HSE06": -0.24, "screened hybrid": -0.21, "r²SCAN+rVV10": -0.17, "rev-vdW-DF2": -0.19}, {"member": "S_Te", "note": "No such level was found in or near the gap."}, {"member": "Cl_Te", "note": "HSE06's gap is 1.53 eV. The defect overlaps its images, so this value depends on the cell's size. In r²SCAN+rVV10 it moves by -0.21 eV from Γ to the zone's boundary. In r²SCAN+rVV10, rev-vdW-DF2 and r²SCAN+rVV10 with spin–orbit coupling a carrier spreads over the cell, unlike in HSE06.", "HSE06": 0.56, "screened hybrid": 0.5, "r²SCAN+rVV10": 0.47, "rev-vdW-DF2": 0.41}, {"member": "Ge_Te", "note": "HSE06's gap is 1.53 eV.", "HSE06": 0.56, "screened hybrid": 0.48, "r²SCAN+rVV10": 0.51, "rev-vdW-DF2": 0.56}, {"member": "As_Te", "note": "HSE06's gap is 1.53 eV. In r²SCAN+rVV10, rev-vdW-DF2 and r²SCAN+rVV10 with spin–orbit coupling a carrier spreads over the cell, unlike in HSE06.", "HSE06": -0.35, "screened hybrid": -0.3, "r²SCAN+rVV10": -0.24, "rev-vdW-DF2": -0.21}, {"member": "Se_Te", "note": "No such level was found in or near the gap."}, {"member": "Br_Te", "note": "HSE06's gap is 1.53 eV. The defect overlaps its images, so this value depends on the cell's size. In r²SCAN+rVV10 it moves by -0.19 eV from Γ to the zone's boundary. In r²SCAN+rVV10, rev-vdW-DF2 and r²SCAN+rVV10 with spin–orbit coupling a carrier spreads over the cell, unlike in HSE06.", "HSE06": 0.58, "screened hybrid": 0.52, "r²SCAN+rVV10": 0.49, "rev-vdW-DF2": 0.42}, {"member": "Sb_Te", "note": "HSE06's gap is 1.53 eV. In r²SCAN+rVV10 with spin–orbit coupling a carrier spreads over the cell, unlike in HSE06.", "HSE06": -0.3, "screened hybrid": -0.25, "r²SCAN+rVV10": -0.21, "rev-vdW-DF2": -0.19}, {"member": "I_Te", "note": "HSE06's gap is 1.53 eV. In rev-vdW-DF2 a carrier spreads over the cell, unlike in HSE06.", "HSE06": 0.74, "screened hybrid": 0.66, "r²SCAN+rVV10": 0.63, "rev-vdW-DF2": 0.54}, {"member": "W_Te", "note": "HSE06's gap is 1.53 eV.", "HSE06": 0.26, "screened hybrid": 0.23, "r²SCAN+rVV10": 0.25, "rev-vdW-DF2": 0.3}, {"member": "Au_Te", "note": "HSE06's gap is 1.53 eV.", "HSE06": 0.41, "screened hybrid": 0.44, "r²SCAN+rVV10": 0.44, "rev-vdW-DF2": 0.5}, {"member": "Bi_Te", "note": "HSE06's gap is 1.53 eV. In r²SCAN+rVV10 with spin–orbit coupling a carrier spreads over the cell, unlike in HSE06.", "HSE06": -0.24, "screened hybrid": -0.2, "r²SCAN+rVV10": -0.17, "rev-vdW-DF2": -0.15}], "agreement": {"margin": 0.1, "all methods": {"on_each_member's_sign": {"agree": 16, "disagree": 0, "too_close_to_tell": 2}, "on_each_pair's_order": {"agree": 107, "disagree": 1, "too_close_to_tell": 45}}, "screened hybrid against HSE06": {"on_each_member's_sign": {"agree": 17, "disagree": 0, "too_close_to_tell": 1}, "on_each_pair's_order": {"agree": 119, "disagree": 0, "too_close_to_tell": 34}, "mean_difference": -0.00944, "mean_absolute_difference_as_percent_of_the_mean_size": 9.9, "mean_absolute_difference_in_changes_between_members_as_percent_of_their_mean_size": 12.3}, "r²SCAN+rVV10 against HSE06": {"on_each_member's_sign": {"agree": 16, "disagree": 0, "too_close_to_tell": 1}, "on_each_pair's_order": {"agree": 102, "disagree": 0, "too_close_to_tell": 34}, "mean_difference": -0.00353, "mean_absolute_difference_as_percent_of_the_mean_size": 15.7, "mean_absolute_difference_in_changes_between_members_as_percent_of_their_mean_size": 19.9}, "rev-vdW-DF2 against HSE06": {"on_each_member's_sign": {"agree": 15, "disagree": 0, "too_close_to_tell": 2}, "on_each_pair's_order": {"agree": 94, "disagree": 1, "too_close_to_tell": 41}, "mean_difference": -0.0118, "mean_absolute_difference_as_percent_of_the_mean_size": 24.4, "mean_absolute_difference_in_changes_between_members_as_percent_of_their_mean_size": 31.7}}}]}